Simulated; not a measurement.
{"formula": "AgBiSF2", "space_group": "Cmcm", "property": "relaxed structure and formation energy", "method": {"name": "r²SCAN", "program": "dft", "known_error": "On oxides and halides in our tests, it missed measured formation enthalpies by 0.07 eV per atom and volumes by 1% on average. Its competing phases and elements may have used any of our builds. Put on one zero, their energies agreed within 0.13 meV per atom in nine of ten, but about one magnetic run in fifty ended in another state."}, "notes": ["A learned potential took the relaxation's first steps, and DFT finished it. No distortion of lower symmetry was looked for, except any that an order of spins or orbitals brings, so the crystal may be unstable against one.", "The values with spin–orbit coupling rest on a further run, with no atom moved. All the others leave it out. In our tests on four compounds of Pb, formation energies lay 0.12 eV per atom below measured enthalpies on average without the coupling, and 0.03 below with it.", "The hull is built from a list of measured and predicted phases of these elements, in the same method. Most of those were relaxed by a learned potential and then loosely by DFT, which in a few left the potential's cell as it was.", "In our tests the cohesive energies of 22 transition metals missed by 0.4 eV per atom on average, and a compound carries its elements' errors in proportion.", "Without spin–orbit coupling, which lowers free atoms of Tl, Pb, Bi and Po, the cohesive energy is too high.", "Our list of phases has no other structure of this formula, so none was compared.", "r²SCAN puts Cu's and Ag's filled d levels too high, so such a compound's gap is typically 1 to 2 eV too narrow, and can close.", "With spin–orbit coupling a gap in r²SCAN is usually too narrow, so it needn't be nearer the real one than the gap without."], "caution": "Some of these results are doubtful; see the notes after them.", "structure": {"cell": {"a": 3.839, "b": 14.141, "c": 7.263}, "sites": [["Ag", "4a", 0, 0, 0], ["Bi", "4c", 0, 0.2613, 0.25], ["S", "4c", 0, 0.896, 0.25], ["F", "8f", 0, 0.3076, 0.5613]], "relaxed_in": "r²SCAN", "before_relaxation": {"source": "a calculated one from the Open Quantum Materials Database", "space_group": "Cmcm", "cell": {"a": 3.789, "b": 13.705, "c": 7.37}, "sites": [["Ag", "4a", 0, 0, 0], ["Bi", "4c", 0, 0.2576, 0.25], ["S", "4c", 0, 0.8968, 0.25], ["F", "8f", 0, 0.312, 0.5616]]}}, "values": {"formation_energy_eV_per_atom": -1.452, "energy_above_hull_meV_per_atom": 52, "cohesive_energy_eV_per_atom": 3.42, "band_gap_eV": 2.47, "gap_is_direct": false, "least_direct_gap_eV": 2.99, "density_g_per_cm3": 6.52, "volume_Å3_per_atom": 19.71, "magnetic_order": "none", "formation_energy_with_spin_orbit_eV_per_atom": -1.355, "band_gap_with_spin_orbit_eV": 2.15, "least_direct_gap_with_spin_orbit_eV": 2.65, "dimensions_of_bonding": 3, "is_polar": false, "nearest_neighbours_Å": {"Ag–S": 2.34, "Bi–F": 2.35}, "neighbours": {"Ag": "2 S at 2.34 Å (180° apart)", "Bi": "6 F (2 at 2.35 and 4 at 2.55 Å) and 2 S at 2.70 Å", "S": "2 Ag at 2.34 Å (102° apart) and 2 Bi at 2.70 Å", "F": "3 Bi (1 at 2.35 and 2 at 2.55 Å)"}, "shortest_distances_of_other_pairs_Å": {"Ag–Ag": 3.63, "Bi–Bi": 3.84}, "lowest_mixture_of_other_formulas": [{"formula": "BiF3", "space_group": "Pnma", "share_of_atoms": 0.533, "formation_energy_eV_per_atom": -2.612, "structure_is_from": "the Materials Project"}, {"formula": "AgBiS2", "space_group": "P3_121", "share_of_atoms": 0.267, "formation_energy_eV_per_atom": -0.32, "structure_is_from": "our own calculations"}, {"formula": "Ag2S", "space_group": "Cmcm", "share_of_atoms": 0.2, "formation_energy_eV_per_atom": -0.125, "structure_is_from": "the Materials Project"}], "energy_above_that_mixture_meV_per_atom": 52}, "notes_on_the_results": {"notes": ["In a separate calculation of its elastic constants at 0 K, a strain lowered the structure's energy, so it came out mechanically unstable. These values are for it undistorted.", "Through its 2 S and 6 F, Bi shares faces with 2 Bi, and edges with 4 Bi. That count leaves out Ag.", "The formation energy is relative to fcc Ag, rhombohedral Bi, orthorhombic S₈ and F₂ molecules.", "No moments survive from a start with parallel spins.", "The band gap is indirect, from the zone-boundary point k = (0.5, 0.5, 0) to the zone-boundary point k = (0, 1, 0). The least direct gap lies at the zone-boundary point k = (0, 1, 0). Here k is in the reciprocal axes of the conventional cell."]}, "run_times": {"relaxation_and_ground_state": ["The learned potential PET-MAD, first guess at the structure, which DFT may not use (10 atoms): 16 s on 4 vCPUs (Intel Xeon).", "r²SCAN single point, 2 runs (10 atoms): 5 s (45 k-points) and 14 s (48 k-points, spin-polarised) on 4 vCPUs (AMD EPYC).", "r²SCAN relaxation (10 atoms, 48 k-points, 8 steps): 20 s on 4 vCPUs (AMD EPYC).", "r²SCAN relaxation (10 atoms, 192 k-points, 2 steps): 11 s on 16 vCPUs (AMD EPYC).", "r²SCAN single point with band energies, 3 runs (10 atoms, 48 k-points): from 8 s (bands at 7 k-points) to 19 s (bands at 86 k-points) on 4 vCPUs (AMD EPYC), summing to 39 s.", "r²SCAN+SOC single point with band energies, 2 runs (10 atoms, 45 k-points): 10 s (bands at 13 k-points) and 10 s (with a search for the band edges over many further k-points) on 16 vCPUs (AMD EPYC).", "Together these used 15 vCPU-minutes."]}}